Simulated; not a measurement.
{"formula": "Al2Se2S", "space_group": "C2/m", "property": "refractive index and optical absorption", "method": {"name": "r²SCAN+rVV10 by independent particles, moved to HSE06's gap, without excitons, local fields, phonons or spin–orbit coupling", "program": "dft", "known_error": "In our tests on 54 crystals with direct gaps over 1.2 eV, it missed the refractive index measured below the gap by 3% on average, while Abbe numbers were about a quarter too high, and absorption near the edge was often only half the measured."}, "notes": ["Local fields would lower the index and the absorption most for light polarised perpendicular to its layers. In our tests on four layered semiconductors, that index less the one within the layers was 0.2 to 0.6 too high, so a large birefringence may be half the real one, and a small one many times too small or of the wrong sign.", "The onsets share the error of HSE06's gap. In our tests on 150 semiconductors to which it gave 1 to 4 eV, HSE06 missed the measured gap by 0.3 eV on average, and was up to about 1 eV too narrow in ionic ones.", "Coordinates of k are in the reciprocal axes of the conventional cell.", "The remaining notes are on the crystal's structure and ground state.", "The gap in r²SCAN+rVV10 is typically 20 to 30% too narrow, by our tests."], "structure": {"cell": {"a": 19.675, "b": 3.666, "c": 6.293, "beta": 89.26}, "sites": [["Al", "4i", 0.1229, 0, 0.4085], ["Al", "4i", 0.333, 0, 0.0154], ["Se", "4i", 0.1133, 0, 0.7786], ["Se", "4i", 0.4343, 0, 0.7489], ["S", "4i", 0.2192, 0, 0.1977]], "relaxed_in": "r²SCAN+rVV10", "starting_structure": "a calculated one from the Alexandria database"}, "values": {"refractive_index_at_long_wavelengths": 2.38, "electronic_permittivity": 5.68, "refractive_index_at_589_nm": 2.49, "refractive_index_at_589_nm_by_polarisation": {"at 11° from a": 2.41, "along b": 2.5, "at 12° from c": 2.57}, "birefringence_at_long_wavelengths": 0.14, "birefringence_at_589_nm": 0.163, "abbe_number": 17, "onset_of_direct_absorption_at_1_per_μm_eV": 3.27, "onset_above_band_gap_eV": 0.44, "onset_of_direct_absorption_at_10_per_μm_eV": 4.2, "direct_absorption_at_589_nm_per_μm": 0, "efficiency_of_an_ideal_solar_cell_0.5_μm_thick_by_direct_absorption_percent": 2.2}, "ground_state": {"method": "r²SCAN+rVV10", "program": "dft", "energy_above_hull_meV_per_atom": 58, "magnetic_order": "none"}, "notes_on_the_results": {"notes": ["Every transition is moved up by 0.48 eV, which makes the least direct gap 2.93 eV, as in HSE06. The band gap in HSE06 is 2.83 eV, and without phonons nothing is absorbed between the two.", "The transition across r²SCAN+rVV10's least direct gap, at the zone-boundary point k = (0, 0, 0.5), is forbidden or nearly so: its Kane energy 2|p|²/m is under 0.01 eV. The first transition at that point whose mean Kane energy is 1 eV or more lies 2.38 eV higher.", "Direct absorption that is under 1 per μm, but can still matter in a thick piece, begins at the least direct gap of 2.93 eV.", "Some polarisation reaches 1 per μm at 3.20 eV, and at 3.63 eV all of them do, a spread of 0.43 eV. The first polarisation lies along b and the last at 44° from c, 90° apart. In between, the strongest absorption falls back to 1.2 per μm, at 3.56 eV.", "Up to 10 eV, the mean ε₂, smoothed by 0.1 eV, has peaks of 12 at 6.5 eV and 12 at 7.2 eV.", "Sunlight (AM1.5G) offers 2.8 mA/cm² above the band gap of 2.83 eV, of which a film 500 nm thick on a mirror, with no reflection at its front, absorbs 1.0 by direct transitions. With only the radiative loss of a perfect absorber with that gap, a film's efficiency would be 2.2%."]}, "run_times": {"this_property": ["HSE06 single point with band energies (10 atoms, 64 k-points, bands at 5 k-points): 21 s on 16 vCPUs (AMD EPYC).", "r²SCAN+rVV10 single point with independent-particle optics (10 atoms, 80 k-points, 40-point k-mesh for the optics, 87 bands, k·p interpolation between the k-points): 32 s on 4 vCPUs (AMD EPYC).", "r²SCAN+rVV10 single point with independent-particle optics (10 atoms, 80 k-points, 1 k-point for the optics, 18 empty bands): 19 s on 4 vCPUs (AMD EPYC).", "Together these used 9.0 vCPU-minutes."]}}